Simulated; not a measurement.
{"film": "amorphous In₂O₃", "defect": "one F in place of an O", "series": "F atoms in place of O in amorphous In₂O₃, from site to site", "method": "Plane-wave PAW DFT in our DFT code, at the one k-point (¼, ¼, ¼) and at the film's own fixed lattice. r²SCAN found the structures, with the middle of a smooth cutoff at 330 eV in the searches and then at 540 eV. HSE06, DD-PBE0 and HISS are single points at those structures, at 510 eV. DD-PBE0 has 1/ε∞ = 0.243 of exact exchange, by the film's calculated ε∞, and HISS is a double range-separated hybrid. An even number of electrons was relaxed without spin, and then tested for a lower magnetic state in r²SCAN, but not in the hybrids. \"HSE06, relaxed\" is no single point, but has each structure converged again in HSE06. At each charge DFT relaxed starting structures about the site. Where a first round of those gave a form of the wanted sort, with an even number of electrons, a learned potential proposed more. The lowest form of that sort was taken, which needn't be the lowest in the cell. Where hops were searched, it then settled, step by step, into any lower minimum that it reaches with its charge kept, either over less than 0.2 eV or, if that minimum is no hop away, by a way no higher than its lowest hop. The film wasn't annealed about it. At +1 it's the ion F⁻ at the chosen O's site, or within 2.5 Å of it. At −1, r²SCAN searched for a form that traps two further electrons on metals, of which one lies within 4.2 Å of that site or of the ion. Where there is none, or the level (+1/−1) lies over the conduction edge, it's a shallow donor as far as this search shows, and any such trap is at most metastable. Its starts had the ion at or beside its site, so that form and level are for an ion that has had no time to diffuse away. Parting into a neutral vacancy and a distant ion is often lower, and is estimated apart, where both were calculated. That adds the vacancy's formation energy to that of the added ion that is its cell's lowest in r²SCAN, with no interaction or barrier. Charge 0 wasn't searched, since all three traps of one electron that we tested gave it to the band in a larger cell. A formation energy has the Fermi level at the same method's conduction edge, counts F from ½F₂ and O from ½O₂ at rest, and has Kumagai and Oba's correction for a charge's images. A level (q/q′) is the Fermi level at which those charges' lowest forms tie. Unless they say otherwise, levels are counted from the same method's conduction edge in the perfect cell, with its atoms at rest, so a positive one is in the band. The valence edge is that cell's highest filled level, and a level under it means that the holes would rather be in the band. Two charges' forms may lie at different places, and what is calculated from both then includes the energy of that move. The edges are from a 2×2×2 mesh through Γ. Electrons that spread over more than a quarter of the atoms are the band's, and give no value. Atoms' charges and spins, lengths and harmonic wavenumbers are r²SCAN's, the last with all but the defect's own atoms held. A free energy adds the ideal gases, those atoms' modes and an O₂'s spin states, less the chosen O's three modes for each O of the film that those atoms include or replace, and no other change in the film's vibrations or edges. To see whether the glass itself had relaxed, each of r²SCAN's forms was undone and relaxed, which can miss a gain. A form one hop away wasn't, and may include one. It's the end of a hop that was recorded, and others may end lower. In, Ga and Zn count as bonded to O, F or N within 2.65, 2.35 and 2.5 Å, and to Cl within 0.35 more. Two anions are bonded within 2.1 Å, or 2.3 with Cl. A metal's count of O leaves out an added O₂. Its bond to O is broken or made if it passes that length by 0.15 Å on both sides. Coordinates are in Å from the middle of the defect's anions, or from the O that has most of a lone hole, as are a form's distances to the chosen site and to other forms. The film's change leaves out any atom that is added or taken out, with its bonds.", "film's_making": "The film is modelled by 7 cubic, periodic and stoichiometric cells of 180 atoms, with no surface and no hydrogen of their own. A learned potential cooled each from a melt, at 30 K/ps from 1,900 to 700 K, at no pressure. Most compositions were cooled more slowly, but those like this one then tend to crystallise. 5 more of this film's cells were dropped for beginning to crystallise. r²SCAN relaxed the cells to zero pressure, though a cube keeps a shear stress of about 1 GPa, and aged them: it put a vacancy (neutral, and +2) or a proton at each O, or a hydride beside each metal atom, relaxed, undid that and relaxed again, and kept any form that was over 0.04 eV lower with no O–O or metal–metal bond. A wider search can still find lower ones. A sputtered or ALD film isn't made so, and its structure may differ.", "known_errors": "At 30 sites of ten such defects in three compositions, r²SCAN's search was repeated with up to twice the starts and other random shakes. Of their 55 forms, 51 kept their energy within 0.05 eV. The other four differed by 0.3 to 0.5 eV (20 to 35% of r²SCAN's mean gap), two each way, so a search can miss a lower form. The two that fell were among the five traps beside F or Cl, so the level (+1/−1) may well be too high, there by 0.15 eV. In cells four times as large, relaxed again in r²SCAN at the lower cutoff and with no new search, 55 formation energies moved by 0.13 eV, and 39 levels by 0.12 (root mean squares; both about 9% of that gap). Those of charged added O, of two holes and of two trapped electrons moved by up to 0.5. At the same structures, 16 r²SCAN levels differed in VASP by 0.04 eV, and 47 formation energies by 0.08 (root mean squares; 3 and 6% of that gap). From each method's conduction edge, 27 two-electron levels of added O, and of N, F or Cl in an O's place, lay on average 0.60 eV higher in r²SCAN than in the RPA with G₀W₀'s edge, and 0.42 higher in HSE06 (20 and 14% of G₀W₀'s gap). DD-PBE0's and HISS's differed from the RPA's by 2 and 4% of it (root mean squares).", "lab_check": "No energy or level of this defect in an amorphous film was compared with a measurement, so those and their trends with composition are unchecked. In crystals, the enthalpies of making ZnF₂ and GaF₃ from their metals' oxides and F₂, with O₂ given off, were compared with measured ones, at 298 K and with r²SCAN's harmonic modes. HSE06's were 2.5% off (0.05 eV for each F; a root mean square), within our bar of 0.2 eV, r²SCAN's and DD-PBE0's 3%, and HISS's 6%. In crystalline In₂O₃ and ZnO, r²SCAN's search found no form that traps further electrons. That agrees with measured films of In₂O₃ and (Mg,Zn)O, in which F is a shallow donor, though most of their F gives no carrier. HSE06's gap of amorphous InGaZnO₄ is 21% under measured ones, and DD-PBE0's and HISS's are 8 to 9% over.", "cell": {"atoms": "In72 O108", "side_Å": 13.46, "film's_density_g/cm³": 6.77}, "site": "cell 1, site 115 (In3), an O that was chosen at random, apart from its cell's others, though its defect then led to a lower form of the cell", "that_O_in_the_perfect_film": {"its_metals_(and_how_many_O_each_has)": "In at 2.06 Å (5 O), In at 2.07 Å (5 O), In at 2.15 Å (5 O)", "Bader_charge_e": -1.28, "electron's_potential_energy_over_the_mean_at_O_eV": -0.31, "atoms_within_3.5_Å_of_it_xyz": "O 0.00 0.00 0.00; In 0.52 -1.85 0.77; In 1.36 1.45 0.57; In -0.56 0.63 -1.98; O 0.62 2.31 -1.27; O 2.12 -1.10 2.22; O -0.80 -3.17 -0.13; O -1.33 -1.12 -2.78; O 0.15 3.05 1.35; O 2.39 -2.33 -0.19; In -1.42 1.83 2.45; O -2.24 1.85 -1.73; O 0.07 0.78 3.30; O -0.61 -2.22 2.53; O 3.33 0.91 0.00"}, "cell's_gap_eV": {"r²SCAN": 1.11, "HSE06": 2.08, "DD-PBE0": 2.7, "HISS": 3.03, "HSE06, relaxed": 2.15}, "calculated_static_permittivity_in_the_correction": 15.9, "charges": [{"charge": "+1", "starting_structures": "23", "it_is": "a fluoride ion", "its_anions": [{"atom": "F", "its_metals_(and_how_many_O_each_has)": "In at 2.24 Å (5 O), In at 2.32 Å (5 O), In at 2.33 Å (5 O)", "Bader_charge_e": -0.8}], "from_the_chosen_site_Å": 1.06, "film's_change": {"furthest_move": "O by 2.58 Å", "move_over_0.5_Å": "18 O and 5 In", "bonds_broken": "16 In–O", "bonds_made": "14 In–O"}, "atoms_within_3.5_Å_xyz": "F 0.00 0.00 0.00; In -0.68 1.45 1.56; In 1.03 -2.07 -0.28; In 2.06 1.00 -0.40; O 1.38 -0.92 -2.15; O 2.55 -0.83 0.78; O 0.89 2.66 0.44; O -1.95 2.19 0.04; O 0.06 -2.56 1.51; O 0.85 0.95 2.79; O 1.33 1.95 -2.14; In 0.06 0.36 -3.21; O -1.45 1.63 -2.55; O -2.80 -0.95 -1.68; In -0.34 3.21 -1.32", "its_own_atoms'_wavenumbers_cm⁻¹": [323, 235, 210], "formation_energy_eV": {"r²SCAN": -2.22, "HSE06": -2.25, "DD-PBE0": -1.97, "HISS": -2.16, "HSE06, relaxed": -2.24}, "of_which_the_images'_correction_in_r²SCAN_eV": 0.03, "to_add_for_a_free_energy_eV": {"against": "1 bar of F₂ and 0.2 bar of O₂"}}, {"charge": "−1", "starting_structures": "31, of which 17 shared their charge with a band, or had no bond to hold it", "it_is": "a fluoride ion, with two electrons trapped near it", "its_anions": [{"atom": "F", "its_metals_(and_how_many_O_each_has)": "In at 2.18 Å (5 O), In at 2.65 Å (5 O)", "Bader_charge_e": -0.83}], "trapped_electrons": {"of_the_highest_filled_level": "In with 4 O has 18% (and gains 0.57 e), In with 4 O has 17% (and gains 0.49 e)", "closest_of_those_metals": "In–In at 2.82 Å, against 3.41 in the perfect film"}, "from_the_chosen_site_Å": 1.96, "film's_change": {"furthest_move": "In by 0.44 Å"}, "atoms_within_3.5_Å_xyz": "F 0.00 0.00 0.00; In 0.28 1.55 1.51; O -0.94 2.46 -0.03; In -2.04 1.11 -1.28; In 2.11 -1.63 -0.16; O -1.48 -2.57 0.75; O 1.16 -2.36 1.63; O -3.09 0.27 0.34; O -0.45 1.74 -2.58; In -0.73 -1.76 2.51; O -0.79 0.32 3.04; O 1.84 0.67 2.51; In 3.05 1.03 -0.24; In 1.18 0.58 -3.02; O -2.50 -0.77 -2.18; O 1.93 2.78 0.46; In -3.02 -1.72 -0.27; O 0.99 -3.21 -0.97", "its_own_atoms'_wavenumbers_cm⁻¹": [304, 171, 130], "trapped_electrons'_Kohn–Sham_level_from_the_conduction_edge_eV": {"r²SCAN": -0.49, "HSE06": -1.04, "DD-PBE0": -1.65, "HISS": -1.63, "HSE06, relaxed": -1.08}, "formation_energy_eV": {"r²SCAN": 0.29, "HSE06": 0.15, "DD-PBE0": -0.13, "HISS": -0.12, "HSE06, relaxed": 0.1}, "of_which_the_images'_correction_in_r²SCAN_eV": 0.07, "to_add_for_a_free_energy_eV": {"against": "1 bar of F₂ and 0.2 bar of O₂"}}], "between_the_charges'_forms_in_r²SCAN_Å": {"+1 and −1": 1.1}, "levels_from_the_conduction_edge_eV": {"(+1/−1)": {"r²SCAN": 1.26, "HSE06": 1.2, "DD-PBE0": 0.92, "HISS": 1.02, "HSE06, relaxed": 1.17}}, "stablest_of_these_charges_at_the_conduction_edge,_before_any_hop": {"r²SCAN": "+1", "HSE06": "+1", "DD-PBE0": "+1", "HISS": "+1", "HSE06, relaxed": "+1"}, "those_methods_agree_on_it": true, "notes": ["Adding this defect and undoing it lowered the cell by 1.15 eV in r²SCAN, so the search began again from the lower cell, in which the chosen O may have moved, and all values are counted from that.", "At charge +1, this is the form into which it settled while its hops were searched, 0.81 eV under the first search's lowest in r²SCAN. ", "At charge −1, in r²SCAN, the highest filled level lies within 0.55 eV of the conduction edge, so in a larger cell the band may take its electrons.", "At charge −1 the ion lies 2.0 Å from its site, so that form may be better seen as an added ion near a neutral vacancy.", "At charge +1, it settled outside the places or the bonding that were searched, and the values are for where it went.", "In r²SCAN, HSE06, DD-PBE0, HISS and relaxed HSE06 it's a shallow donor here, unless the ion can leave its site behind, and this form at −1 is at most metastable."], "note_on_the_runs": "A run of rough relaxations has up to four, with the time of all and the steps of the longest.", "run_times": ["rough r²SCAN relaxations of a search, in our DFT code, 99 runs (180 atoms): 85 to 3,592 s each on 4 vCPUs (AMD EPYC, Intel Xeon).", "relaxations with a learned potential, and not DFT, 3 runs (180 atoms): 5 to 8 s each on one shared H100.", "r²SCAN relaxation and single point, in our DFT code, 8 runs (180 atoms): 240 to 598 s each on 8 vCPUs (AMD EPYC, Intel Xeon).", "single points in HSE06, DD-PBE0, HISS, with the search for lower states, in our DFT code, 5 runs (180 atoms): 41 to 54 s each on one H100.", "HSE06 relaxation and single point, in our DFT code, 5 runs (180 atoms): 24 to 35 s each on one H100.", "r²SCAN force constants by finite differences, in our DFT code, 5 runs (180 atoms): 308 to 682 s each on 8 vCPUs (AMD EPYC, Intel Xeon).", "the molecule F₂ in each method, with its modes, in our DFT code (2 atoms): 136 s on 8 vCPUs (AMD EPYC).", "the molecule O₂ in each method, in our DFT code (2 atoms): 53 s on one H200.", "r²SCAN force constants by finite differences, in our DFT code (180 atoms): 11 s on one H200.", "rough r²SCAN relaxations of a search, in our DFT code (180 atoms): 10 s on one H200.", "single points in r²SCAN, HSE06, DD-PBE0, HISS, with the search for lower states, in our DFT code (180 atoms): 142 s on one H100.", "single points in HSE06, with the search for lower states, in our DFT code (180 atoms): 42 s on one H100.", "r²SCAN relaxation and single point, in our DFT code (180 atoms): 13 s on one H200."]}